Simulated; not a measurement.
{"formula": "Bi8Se9", "space_group": "R-3m", "property": "electron–phonon coupling and superconductivity", "method": {"name": "An attempt at harmonic phonons and their coupling to the electrons by linear response in PBEsol, with spin–orbit coupling", "program": "dft", "known_error": "In our tests on 11 heavy superconductors it gave 0.4 to 3.4 times the measured transition temperatures, and typically 0.8 times."}, "notes": ["It's in PBEsol since we don't run r²SCAN's linear response with spin–orbit coupling."], "caution": "Some of these results are doubtful; see the notes after them.", "structure": {"cell": {"a": 4.19, "c": 99.802}, "sites": [["Bi", "6c", 0, 0, 0.1154], ["Bi", "6c", 0, 0, 0.1755], ["Bi", "6c", 0, 0, 0.3525], ["Bi", "6c", 0, 0, 0.4106], ["Se", "3a", 0, 0, 0], ["Se", "6c", 0, 0, 0.0621], ["Se", "6c", 0, 0, 0.2367], ["Se", "6c", 0, 0, 0.2989], ["Se", "6c", 0, 0, 0.4643]], "relaxed_in": "r²SCAN+rVV10", "starting_structure": "a calculated one from the Materials Project"}, "values": {"electron_phonon_coupling_lambda": null, "superconducting_temperature_K": null}, "ground_state": {"method": "r²SCAN+rVV10", "program": "dft", "energy_above_hull_meV_per_atom": 4, "magnetic_order": "none"}, "notes_on_the_results": {"notes": ["No value is given. On its mesh of k-points, and without spin–orbit coupling, PBEsol gives it a gap of about 0.1 eV, so the linear response wasn't started. The crystal may be a semiconductor, or a semimetal whose small pockets that mesh misses.", "The run wasn't on the structure given, but on the one to which it relaxes again in PBEsol without dispersion forces or spin–orbit coupling.", "The remaining notes are on the crystal's structure and ground state.", "The ground state's bands, in r²SCAN+rVV10, touch or overlap only slightly, and that functional can close a real gap.", "Spin–orbit coupling takes the ground state's density of states at the Fermi level from 0.04 to 0.09 per eV per atom."]}, "run_times": {"this_property": ["PBEsol single point (17 atoms, 49 k-points): 14 s on 4 vCPUs (AMD EPYC).", "PBEsol relaxation (17 atoms, 49 k-points, 7 steps): 18 s on 4 vCPUs (AMD EPYC).", "PBEsol relaxation, 2 runs (17 atoms): 12 s (100 k-points, 5 steps) and 21 s (256 k-points, 4 steps) on 16 vCPUs (AMD EPYC).", "Together these used 11 vCPU-minutes."]}}